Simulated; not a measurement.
{"formula": "La2CoCrO6", "space_group": "P2_1/c", "property": "band gap and magnetic moments under pressure", "method": {"name": "r²SCAN+U (U = 2.3 eV on Co and 1 eV on Cr), from cells of slightly less and more volume with the shape and atoms relaxed, at 0 K", "program": "dft", "known_error": "In our tests of r²SCAN on nine mostly stiff crystals without moments, the gap's dE/d ln V was on average 1.0 eV from the measured one and its dE/dP 7 meV per GPa, though a soft crystal's error per GPa can be many times that, and those tests say nothing of a magnet's slopes."}, "notes": ["The remaining notes are on the crystal's structure and ground state.", "In our tests on oxides, the gap in r²SCAN with a U missed measured ones by 0.5 eV on average, and was about as often too wide as too narrow.", "r²SCAN+U can choose the wrong magnetic order, or give one to a crystal that really has none."], "caution": "Some of these results are doubtful; see the notes after them.", "structure": {"cell": {"a": 5.478, "b": 5.437, "c": 9.446, "beta": 125.35}, "sites": [["La", "4e", 0.2453, 0.0202, 0.7495], ["Co", "2a", 0, 0, 0], ["Cr", "2d", 0.5, 0, 0.5], ["O", "4e", 0.1886, 0.228, 0.4656], ["O", "4e", 0.2364, 0.7232, 0.4654], ["O", "4e", 0.3118, 0.0065, 0.2473]], "relaxed_in": "r²SCAN+U (U = 2.3 eV on Co and 1 eV on Cr)", "starting_structure": "a guess, made by putting other elements into another crystal's structure, and relaxing or resizing it with learned potentials"}, "values": {"gap_slope_with_pressure_meV_per_GPa": null, "gap_slope_with_log_volume_eV": null, "least_direct_gap_slope_with_log_volume_eV": 0.49, "log_moment_slope_with_log_volume": 1.03, "hydrostatic_bulk_modulus_GPa": 179}, "ground_state": {"method": "r²SCAN+U", "program": "dft", "energy_above_hull_meV_per_atom": 0, "band_gap_eV": 1.63, "magnetic_order": "ferromagnetic"}, "notes_on_the_results": {"notes": ["With 2% less and more volume (steps of 0.02 in ln V), and the shape and atoms relaxed, in the same magnetic order, the pressure changes by +3.75 and −3.42 GPa, which is a bulk modulus of 179 GPa. Each 1% of volume changes a by 0.24%, b by 0.39% and c by 0.32%, and the angles too.", "The r²SCAN+U gap changes by −13 meV when squeezed and by +2 meV when stretched. Those make no single slope, as the bottom of the conduction bands moves to another k-point when stretched. The squeezed side alone gives a dE/d ln V of 0.67 eV and the stretched side 0.09, and neither counts as a result.", "The least direct gap changes by −13 meV when squeezed and by +6 meV when stretched, so its dE/d ln V is 0.49 eV and its dE/dP is −2.7 meV per GPa. The two sides differ, so that slope is rough.", "The integral of the spin density's size, which is 0.40 μB per atom, changes by −2.13% when squeezed and by +1.98% when stretched, so d ln m/d ln V is 1.03. The net moment doesn't change.", "A slope of under 1 eV in the volume is within the method's error, so even its sign is unsure."]}, "run_times": {"this_property": ["r²SCAN+U relaxation in a fixed cell, 7 runs (20 atoms, 200 k-points, spin-polarised): from 40 s (2 steps) to 1.9 min (4 steps) on 16 vCPUs (AMD EPYC), summing to 7.8 min.", "r²SCAN+U single point with band energies, 3 runs (20 atoms, 200 k-points, spin-polarised): from 34 s (bands at 67 k-points) to 39 s (bands at 68 k-points) on 16 vCPUs (AMD EPYC), summing to 1.8 min.", "Together these used 2.6 vCPU-hours."]}}